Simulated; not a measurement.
{"step": "AlHBr* → AlBr* + H*", "face": "Al₃Ti(110)", "about": "Part of a network of reactions for the thermal atomic layer deposition of Al3Ti on itself. The slab was cut from the crystal at rev-vdW-DF2's lattice (a = 3.833, c = 8.610 Å), and is 8.1 Å thick, with its lowest 57% of atoms held and Al outermost. In rev-vdW-DF2 it had the lowest surface energy of 23 endings of 9 low-index faces that aren't polar, each in its smallest cell, at chemical potentials midway between those of the film's equilibria with its two neighbouring solids. In rev-vdW-DF2's tests of this slab with Cl, CO and an adatom, a finer k-mesh than the energies' moved an energy of adsorption by up to 0.03 eV (1.9%), a wider cell (where the site was the same) by 0.007 eV (0.5%), and more held layers by 0.07 eV (4.5%), where the percentages are of those energies' mean size.", "method": "Plane-wave PAW DFT in our DFT code. rev-vdW-DF2 made the structures and vibrations, from starts that learned potentials proposed, and r²SCAN+rVV10, optB88-vdW and RPBE are single points on those structures. optB88-vdW is close kin to rev-vdW-DF2, so their agreement shows little, and RPBE has no dispersion, so it binds large fragments too weakly. A star marks what is adsorbed. Each fragment is alone in its cell on a clean face, where a film that grows is crowded and rough. Energies are electronic, with no zero-point energy unless they say so. The slab is Al66Ti18, with its lowest 48 atoms held, in a cell of 1.40 nm² by 25 Å, with a dipole correction. Its k-mesh is 2×2 shifted for structures and 3×3 shifted for energies, which are extrapolated from a Gaussian smearing of 0.2 eV. Each energy had a search for lower electronic states. rev-vdW-DF2's also tested for a magnet, and the other methods have spin only where it found one. Wavenumbers are with the slab held still, so by the reduced mass the stretch of a bond to one of its atoms is too low, by up to about half where that atom is much the lighter. Reactants and products are each at their lowest found, and apart, from runs that aren't among those timed here. Atoms count as bonded within 1.22 times the sum of their covalent radii plus 0.1 Å, and hollows of different stacking aren't told apart.", "search": "The learned potential PET-MAD began 18 scans and 40 guesses with the bonds half made, and refined the lowest, which it also tried at 24 other places. Another learned potential climbed from 32 copies of the lowest tops. DFT tried 3 of the lowest paths, and a lower one may exist. Moves between sites and conformers are taken to be faster than the step. One calculator jumped between all these structures, which is the likely cause of any warning on its trajectory's energy.", "known_errors": ["Against 15 barriers of small molecules on Ru, Rh, Ir and NiAl, derived from measurements (three are those of functionals that match molecular beams, one of them RPBE), the mean absolute error was 0.41 eV (46% of the mean size) in rev-vdW-DF2, 0.50 (55%) in r²SCAN+rVV10, 0.35 (39%) in optB88-vdW and 0.16 (18%) in RPBE. On average rev-vdW-DF2 put the 7 from the gas 0.56 eV (77%) too low, the 5 splittings on the surface 0.29 eV (31%) too low and the 3 recombinations 0.28 eV (22%) too high. In rev-vdW-DF2, 29 differences between them of over 0.2 eV (0.87 on average) were 58% off, and 86% had the right sign. So rev-vdW-DF2 missed our pass mark (0.2 eV and 25%, with differences under 50% off and 85% right in sign). RPBE met it. Trends between faces are barely tested. No measured case had a halogen, a precursor or a large ligand, or was on Mo or a silicide.", "In all 26 whole reactions that were checked against tabulated enthalpies (of metal halides, carbonyls and RuO₄), all four methods put the way from the gaseous precursor to the film too far uphill, by a mean 1.6 to 1.9 eV a molecule (47% to 57% of the mean size). Their spread doesn't show this error, and how it's shared among the steps is unknown.", "A random 162 steps were searched again on PET-MAD alone, about three times as hard and from another seed. In rev-vdW-DF2 its top was over 0.1 eV lower (about 14% of a typical barrier) in 24, and that much higher in 11. Only 10 of the lower ones were converged saddles that lead to the products, and those were at most 0.5 eV lower.", "As a test of the program alone, VASP made r²SCAN+rVV10 single points on the same structures for 1099 steps of smaller fragments without spin. Its barriers differed from our DFT code's by a mean 0.004 eV (0.6% of their mean size), and by at most 0.03."], "outcome": "The top is a saddle that was converged on DFT's forces, with a negative curvature along its mode. DFT relaxations from its two sides gave the structures before and after it. Those could stop at 0.05 eV/Å, so either may be a shelf and no true minimum.", "top_above_the_reactants_eV": {"rev-vdW-DF2": 0.36, "r²SCAN+rVV10": 0.41, "optB88-vdW": 0.37, "RPBE": 0.35, "range": "0.06 eV, 16% of their mean size (0.05 eV without RPBE)"}, "reaction_energy_eV": {"rev-vdW-DF2": 0.05, "r²SCAN+rVV10": 0.07, "optB88-vdW": 0.09, "RPBE": 0.11, "range": "0.06 eV, of values near zero (0.04 eV without RPBE)", "signs": "agree"}, "rates": {"about": "By transition-state theory, at kT/h over the highest in free energy of the top and the two sides, with no tunnelling, diffusion or count of equivalent paths. Where two fragments meet, a constant is per site, and is to be multiplied by both coverages. The adsorbate's atoms vibrate harmonically on a rigid slab, with imaginary modes and those under 50 cm⁻¹ raised to that, which understates the entropy of what is loosely bound.", "°C": [200, 300, 400], "forward": {"rev-vdW-DF2_zero_point_change_to_the_top_eV": -0.06, "rev-vdW-DF2_prefactor_over_the_top_at_300_°C_per_s": "1.5e+13", "log10_rate_constant_per_s": {"rev-vdW-DF2": [10.0, 10.6, 11.0], "r²SCAN+rVV10": [9.4, 10.1, 10.6], "optB88-vdW": [9.8, 10.4, 10.9], "RPBE": [10.0, 10.6, 11.0], "range": [0.6, 0.5, 0.4], "range_without_RPBE": [0.6, 0.5, 0.4]}}, "backward": {"rev-vdW-DF2_zero_point_change_to_the_top_eV": -0.05, "rev-vdW-DF2_prefactor_over_the_top_at_300_°C_per_s": "1.1e+13", "log10_rate_constant_per_s": {"rev-vdW-DF2": [10.3, 10.8, 11.2], "r²SCAN+rVV10": [9.9, 10.5, 10.9], "optB88-vdW": [10.5, 11.0, 11.4], "RPBE": [10.9, 11.4, 11.7], "range": [1.0, 0.9, 0.8], "range_without_RPBE": [0.6, 0.5, 0.5]}}}, "in_rev-vdW-DF2": {"apart": {"AlHBr*": "Al to 4 Al and 1 Ti; H to 1 Al", "AlBr*": "Al to 4 Al and 1 Ti", "H*": "H to 2 Al and 1 Ti"}, "along_the_path": {"before": {"eV_against_the_top_on_the_structures_mesh": -0.36, "parting_Al1–H3_Å": 1.8, "bonded": "Al to 4 Al and 1 Ti; H to 1 Al"}, "top": {"eV_against_the_top_on_the_structures_mesh": 0.0, "parting_Al1–H3_Å": 2.47, "bonded": "Al to 4 Al and 1 Ti; H to 1 Al"}, "after": {"eV_against_the_top_on_the_structures_mesh": -0.07, "parting_Al1–H3_Å": 2.82, "bonded": "Al to 4 Al and 1 Ti; H to 2 Al"}}, "at_the_top": {"bonds_to_the_slab_Å": {"Al1–Ti(s)": [2.52], "Al1–Al(s)": [2.83, 2.84, 2.93, 2.96], "H3–Al(s)": [1.7]}, "own_bonds_Å": {"Al1–Br2": 2.28}, "bader_charge_e": -0.97, "bader_charges_e": {"Al1": 0.57, "Br2": -0.77, "H3": -0.77}, "work_function_eV": {"clean": 4.3, "with_it": 4.62}, "d_band_centre_of_the_bonded_atoms_when_clean_eV": 1.23, "largest_move_of_a_slab_atom_Å": 0.21, "wavenumbers_cm-1": "362i 18 35 114 127 157 447 484 1385", "structure_Å": "Al1 0.00 0.00 1.22; Br2 -0.04 -0.28 3.49; H3 0.33 2.44 1.46; Ti(s) -0.06 -0.08 -1.29; Al(s) -1.44 -2.27 -0.03; Al(s) 1.37 2.24 0.13; Al(s) 1.35 -2.28 -0.03; Al(s) -1.40 2.14 0.01"}}, "run_times": ["a search for a fragment's poses with the learned potential PET-MAD (87 atoms): 153 s on 16 vCPUs (AMD EPYC).", "a search for a step's saddles with the learned potential PET-MAD (87 atoms): 686 s on 16 vCPUs (Intel Xeon).", "rev-vdW-DF2 search for a saddle and its ends in our DFT code, with the learned potential PET-MAD choosing the steps (87 atoms): 1,512 s on 16 vCPUs (Intel Xeon).", "rev-vdW-DF2 relaxation of a slab in our DFT code (84 atoms): 22 s on 16 vCPUs (AMD EPYC).", "rev-vdW-DF2 single point on a slab in our DFT code, with a search for lower electronic states, 3 runs (84 to 87 atoms): 16 to 228 s each on 16 vCPUs (AMD EPYC).", "r²SCAN+rVV10 single point on a slab in our DFT code, with a search for lower electronic states, 2 runs (84 to 87 atoms): 87 to 160 s each on 16 vCPUs (AMD EPYC, Intel Xeon).", "optB88-vdW single point on a slab in our DFT code, with a search for lower electronic states, 2 runs (84 to 87 atoms): 23 to 31 s each on 16 vCPUs (AMD EPYC).", "RPBE single point on a slab in our DFT code, with a search for lower electronic states, 2 runs (84 to 87 atoms): 21 to 26 s each on 16 vCPUs (AMD EPYC).", "searches for saddles and their ends with a learned potential, and not DFT (87 atoms): 19 s on one shared H100.", "rev-vdW-DF2 force constants of an adsorbate by finite differences in our DFT code (87 atoms): 206 s on 16 vCPUs (AMD EPYC)."]}